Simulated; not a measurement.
{"formula": "LiCu3TiS4", "space_group": "P-43m", "property": "relaxed structure and ground state", "method": {"name": "r²SCAN0", "program": "dft", "in_general": "The crystal is relaxed with density functional theory in a plane-wave PAW code, using r²SCAN0, a hybrid of r²SCAN with a quarter of exact exchange, with spin. DFT starts from a learned potential's guess (PET-MAD or PET-OMat) where that lies near the starting structure, and from the starting structure too where the guess goes far. A few collinear magnetic orders are tried wherever a moment survives, and the relaxation keeps the starting symmetry unless such an order lowers it. All this is at 0 K, for perfectly ordered crystals, without zero-point energy, spin–orbit coupling, a Hubbard U or long-range dispersion forces. Here r²SCAN relaxes each crystal first and searches its magnetic orders. r²SCAN0 then relaxes it again on a coarser k-mesh, and its energy is corrected to the usual mesh by the change that r²SCAN shows between the two. In HSE06, where we tested it, that leaves an error of about 2 meV per atom in an insulator, and up to 20 in a metal. Where both functionals give a crystal no moments and a gap of over 0.15 eV, and r²SCAN shows that the coarser mesh displaces its structure, that is corrected in the same way.", "caveats": ["Here k is in the reciprocal axes of the conventional cell. r²SCAN0 is meant for wide gaps. In our tests, those that it put under 5 eV were 0.8 eV too wide on average."]}, "structure": {"cell": {"a": 5.498}, "sites": [["Li", "1a", 0, 0, 0], ["Cu", "3c", 0, 0.5, 0.5], ["Ti", "1b", 0.5, 0.5, 0.5], ["S", "4e", 0.2628, 0.2628, 0.2628]], "relaxed_in": "r²SCAN0", "starting_structure": "a calculated one, made by putting other elements into a structure from the Materials Project or the Crystallography Open Database and relaxing it with the learned potential PET-OMat", "before_relaxation": {"space_group": "P-43m", "cell": {"a": 5.496}, "sites": [["Li", "1a", 0, 0, 0], ["Cu", "3c", 0, 0.5, 0.5], ["Ti", "1b", 0.5, 0.5, 0.5], ["S", "4e", 0.2599, 0.2599, 0.2599]]}}, "values": {"volume_Å3_per_atom": 18.47, "density_g_per_cm3": 3.73, "band_gap_eV": 3.48, "least_direct_gap_eV": 3.94, "magnetic_order": "none"}, "notes_on_the_results": {"notes": ["Relaxed LiCu₃TiS₄: space group P-43m, 9 atoms in the primitive cell, 18.47 Å³ per atom, 3.73 g/cm³", "Neighbours: Li has 4 S at 2.50 Å [LiS₄ tetrahedron]. Cu has 4 S at 2.34 Å and 2 Ti at 2.75 Å [CuS₄ tetrahedron, angles 104 to 112°]. Ti has 4 S at 2.26 Å and 6 Cu at 2.75 Å [TiS₄ tetrahedron]. S has 1 Ti at 2.26 Å, 3 Cu at 2.34 Å and 1 Li at 2.50 Å. The shortest Li–Cu distance is 3.89 Å and Cu–Cu 3.89 Å.", "Formation energy: −1.077 eV per atom, from bcc Li (space group Im-3m), fcc Cu (space group Fm-3m), ω-Ti (space group P6/mmm; r²SCAN0 puts this form 25 meV per atom lower than hcp Ti) and orthorhombic S₈ (space group Fddd).", "Magnetism: no moments.", "r²SCAN had relaxed the crystal to 18.23 Å³ per atom.", "Band gap (r²SCAN0): 3.48 eV, indirect, from R to X. The least direct gap is 3.94 eV, at a point near k = (0.5, 0.5, 0.27). On this structure r²SCAN's gap is 1.75 eV, and its least direct gap is 2.15 eV. Here k is in the reciprocal axes of the conventional cell. r²SCAN0 is meant for wide gaps. In our tests, those that it put under 5 eV were 0.8 eV too wide on average."]}, "run_times": {"this_calculation": ["The learned potential PET-MAD, first guess at the structure, which DFT may not use (9 atoms): 12 s on 4 vCPUs (AMD EPYC).", "r²SCAN single point, 4 runs (9 atoms): from 7 s (256 k-points) to 20 s (54 k-points, spin-polarised) on 4 vCPUs, summing to 47 s.", "r²SCAN relaxation (9 atoms, 54 k-points, 4 steps): 7 s on 4 vCPUs (AMD EPYC).", "r²SCAN0 relaxation (9 atoms, 32 k-points, 5 steps): 23 s on 16 vCPUs (AMD EPYC).", "r²SCAN single point with band energies, 3 runs (9 atoms, 54 k-points): from 10 s (bands at 14 k-points) to 16 s (bands at 47 k-points) on 4 vCPUs (Intel Xeon), summing to 41 s.", "r²SCAN0 single point with band energies (9 atoms, 54 k-points, bands at 4 k-points): 13 s on 16 vCPUs (AMD EPYC).", "Together these used 17 vCPU-minutes."]}}